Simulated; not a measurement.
{"formula": "LiBi3S5", "space_group": "C2/m", "property": "effective masses", "method": {"name": "r²SCAN without spin–orbit coupling or phonons, as the bare bands' conductivity masses, averaged over each edge's carriers at 300 K", "program": "The DFT code and BoltzTraP2 26.3.1"}, "notes": ["A carrier's mass is the harmonic mean over directions.", "The distance to the next band is the least at one k-point, among the states within 0.1 eV of the edge.", "Spin–orbit coupling on its heavy atoms can change the masses markedly.", "Coordinates of k are in the reciprocal axes of the conventional cell.", "The remaining notes are on the crystal's structure and ground state.", "Without spin–orbit coupling, the gap in r²SCAN of a compound of Pb, Bi or Po can be far wider than the real one, as it is in PbTe and Bi₂Te₃.", "With spin–orbit coupling a gap in r²SCAN is usually too narrow, so it needn't be nearer the real one than the gap without."], "caution": "Some of these results are doubtful; see the notes after them.", "values": {"electron_mass_mₑ": 0.33, "electron_masses_by_direction_mₑ": {"along b": 0.14, "along a": 0.56, "normal to the ab plane": 8.2}, "electron_density_of_states_mass_mₑ": 0.79, "effective_density_of_conduction_states_at_300_K_per_cm3": 1.8e+19, "conduction_bottom_at": "near k = (0.86, 0, −0.18)", "distance_to_the_next_conduction_band_eV": 0.06, "hole_mass_mₑ": 0.84, "hole_masses_by_direction_mₑ": {"at 12° from the normal to the ab plane": 0.55, "along b": 0.92, "at 12° from a": 1.4}, "hole_density_of_states_mass_mₑ": 1.6, "effective_density_of_valence_states_at_300_K_per_cm3": 5.1e+19, "valence_top_at": "near k = (0.86, 0, −0.18)", "distance_to_the_next_valence_band_eV": 0.04}, "structure": {"cell": {"a": 13.141, "b": 4.006, "c": 16.744, "beta": 94.5}, "sites": [["Li", "2a", 0, 0, 0], ["Li", "2d", 0, 0.5, 0.5], ["Bi", "4i", 0.0223, 0, 0.2814], ["Bi", "4i", 0.2395, 0, 0.6061], ["Bi", "4i", 0.2816, 0, 0.1054], ["S", "4i", 0.0725, 0, 0.8645], ["S", "4i", 0.1313, 0, 0.4477], ["S", "4i", 0.3447, 0, 0.7547], ["S", "4i", 0.3535, 0, 0.9666], ["S", "4i", 0.3995, 0, 0.3553]], "relaxed_in": "r²SCAN", "starting_structure": "a calculated one from the Open Quantum Materials Database"}, "ground_state": {"method": "r²SCAN", "program": "dft", "energy_above_hull_meV_per_atom": 0, "magnetic_order": "none"}, "notes_on_the_results": {"on_the_method": {"known_error": "Spin–orbit coupling takes much of this crystal's gap, so these masses can be far off, which our tests don't cover."}}, "run_times": {"this_property": ["r²SCAN single point with band energies, 6 runs (18 atoms, 24 k-points): from 8 s (bands at 40 k-points) to 39 s (bands at 320 k-points) on 16 vCPUs (Intel Xeon), summing to 2.3 min.", "r²SCAN single point with band energies (18 atoms, 24 k-points, bands at 2 k-points): 16 s on 4 vCPUs (Intel Xeon).", "BoltzTraP2, band interpolation and Boltzmann transport (18 atoms, 7 bands, 777 irreducible k-points): 18 s on 4 vCPUs (AMD EPYC).", "Together these used 39 vCPU-minutes."]}}